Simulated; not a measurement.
{"formula": "BaZnF4", "space_group": "Cmc2_1", "property": "the elastic constants, and the bulk, shear and Young's moduli, in a hybrid", "method": {"name": "small strains in a hybrid, starting from the crystal as relaxed in PBE0", "program": "dft", "run_in": "PBE0", "as_run": ["The DFT code strained the relaxed crystal in PBE0. Its stresses are corrected for a coarse k-mesh by runs of r²SCAN."], "by_quantity": ["bulk modulus: PBE0, Hill's mean"], "in_general": "The crystal is strained slightly along each independent direction, in the hybrid that relaxed it and its own magnetic order. Each cell's atoms are relaxed on a coarse k-mesh, and r²SCAN's change of stress on a fine one corrects for that, except in a magnetic or correlated insulator, or where a strain nearly closes r²SCAN's gap. The moduli are Hill's means at 0 K. The DFT code relaxes the crystal and each strained cell's atoms, and gives the stresses. Our own scripts combine them and fit the constants."}, "notes": ["The DFT code strained the relaxed crystal in PBE0. Its stresses are corrected for a coarse k-mesh by runs of r²SCAN."], "values": {"bulk_modulus_in_GPa": 61, "shear_modulus_in_GPa": 26, "Young's_modulus_in_GPa": 68}, "structure": {"cell": {"a": 4.185, "b": 14.779, "c": 5.897}, "sites": [["Ba", "4a", 0, 0.1504, 0], ["Zn", "4a", 0, 0.4149, 0.0442], ["F", "4a", 0, 0.0787, 0.5637], ["F", "4a", 0, 0.302, 0.2382], ["F", "4a", 0, 0.3362, 0.7721], ["F", "4a", 0, 0.4693, 0.3746]], "relaxed_in": "PBE0", "starting_structure": "a measured one from the Crystallography Open Database"}, "notes_on_the_results": {"notes": ["Elastic constants in GPa (atoms relaxed under strains of about 1%, x along a and y in the plane of a and b): C₁₁ = 132, C₁₂ = 42.7, C₁₃ = 66.1, C₂₂ = 73.8, C₂₃ = 37.4, C₃₃ = 83.8, C₄₄ = 18.4, C₅₅ = 43.4, C₆₆ = 27.8.", "A polycrystal, by Hill's mean: bulk modulus 61.1 GPa, shear modulus 25.8 GPa, Young's modulus 67.8 GPa, Poisson's ratio 0.32.", "Held at the hybrid's lattice and not its own, and with its atoms relaxed, r²SCAN gives a bulk modulus of 58.6 GPa and a shear modulus of 25.9 GPa."]}, "run_times": {"this_calculation": ["r²SCAN relaxation in a fixed cell for the elastic constants, 7 runs (12 atoms, 135 k-points): from 22 s to 43 s (both of those: 6 steps) on 16 vCPUs, summing to 3.8 min.", "PBE0 relaxation in a fixed cell for the elastic constants, 6 runs (12 atoms, 36 k-points): from 2.0 min (4 steps) to 4.8 min (5 steps) on 16 vCPUs, summing to 21 min.", "r²SCAN single point for the elastic constants, 12 runs (12 atoms): from 8 s (36 k-points) to 25 s (135 k-points) on 4 vCPUs (Intel Xeon), summing to 3.0 min.", "Together these used 6.9 vCPU-hours."]}}